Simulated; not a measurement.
{"formula": "NaY(PO4)F", "space_group": "C2/m", "property": "point defect", "of": {"defect": "F vacancy"}, "method": {"name": "HSE06 supercell at one k-point, with the atoms held where r²SCAN left them after a search in PBEsol, and corrected for its size", "program": "VASP 6.6.1, with our DFT code for the band gap and the permittivities, and pydefect 0.10.1 for the correction", "known_error": "Seven anion vacancies' levels were 0.5 eV from measured ones on average."}, "notes": ["Charges from +1 to −1 were calculated, in a supercell of 64 atoms whose images lie 9.5 Å apart. There, at one mean-value k-point, away from Γ, VASP relaxed six defect structures with PBEsol, and then, with r²SCAN, the best at each charge that the defect held. A relaxation stops, often at its first step in the second functional, once it is predicted to gain under 4 meV more in the first or 8 meV in the second, and that gain is counted. One that runs out of steps may have up to 50 meV left. The size correction (after Kumagai and Oba) uses a static permittivity of 8.4 to 12.1 by axis.", "The remaining notes are on the crystal's structure and ground state.", "The gap in r²SCAN is typically 20 to 30% too narrow, by our tests."], "caution": "Some of these results are doubtful; see the notes after them.", "structure": {"cell": {"a": 8.916, "b": 6.936, "c": 6.472, "beta": 105.99}, "sites": [["Na", "4g", 0, 0.205, 0], ["Y", "4i", 0.2172, 0, 0.6175], ["P", "4i", 0.346, 0, 0.2233], ["O", "4i", 0.2411, 0, 0.992], ["O", "4i", 0.4821, 0, 0.7744], ["O", "8j", 0.1938, 0.3243, 0.6544], ["F", "4i", 0.0192, 0, 0.3096]], "relaxed_in": "r²SCAN", "starting_structure": "a calculated one from the Materials Project"}, "values": {"host_band_gap_eV": 7.52, "stable_charges": [1, 0, -1], "further_charges_may_be_stable": true, "transition_levels": [{"charges": "+1/0", "above_valence_band_eV": 5.73, "below_conduction_band_eV": 1.79}, {"charges": "0/-1", "above_valence_band_eV": 6.57, "below_conduction_band_eV": 0.95}]}, "ground_state": {"method": "r²SCAN", "program": "our DFT code", "energy_above_hull_meV_per_atom": 2, "magnetic_order": "none"}, "notes_on_the_results": {"notes": ["VASP then ran HSE06 on three of the defect's structures and on the perfect cell, with the atoms held. Those are the states that were stable in r²SCAN or might become so, and the hybrid hasn't tested any other charge. The valence-band top is the perfect cell's highest level, moved by r²SCAN's step from its k-point to the true top, and the gap of 7.5 eV is HSE06's by our DFT code.", "As the Fermi level rises through the gap, the defect's charge goes from +1 to 0, then −1. (+1/0) lies 5.73 eV above the valence-band top and 1.79 eV below the conduction-band bottom. (0/−1) lies 6.57 eV above the valence-band top and 0.95 eV below the conduction-band bottom.", "Counting from the valence-band top, the study from r²SCAN's energies, in the same gap, has (+1/0) at 5.56 eV; (0/−1) at 6.59 eV.", "At a charge of +1, its 2 nearest Y (at first 2.28 Å away) move about 0.2 Å outwards, its 2 nearest Na (at first 2.42 Å away) move about 0.25 Å outwards, its nearest F (at first 2.58 Å away) moves about 0.85 Å inwards, and its nearest O (at first 2.59 Å away) moves about 0.2 Å inwards. At a charge of 0, with one unpaired electron and 79% of the atoms' spin on two Y, its 2 nearest Y (at first 2.28 Å away) move by under 0.05 Å on average, its 2 nearest Na (at first 2.42 Å away) move about 0.1 Å outwards, its nearest F (at first 2.58 Å away) moves by under 0.05 Å on average, and its nearest O (at first 2.59 Å away) moves about 0.05 Å inwards. At a charge of −1, its 2 nearest Y (at first 2.28 Å away) move about 0.1 Å inwards, its 2 nearest Na (at first 2.42 Å away) move about 0.05 Å inwards, its nearest F (at first 2.58 Å away) moves about 0.05 Å outwards, and its nearest O (at first 2.59 Å away) moves about 0.05 Å outwards.", "The study in r²SCAN has these doubts, which the hybrid hasn't tested. With the Fermi level at the conduction-band bottom, O on F's site and a distant vacancy of O together cost 3.5 eV less, so there this vacancy may turn into such a pair.", "HSE06 often makes so wide a gap too narrow, by a few tenths of an eV or, in the widest, by over 2 eV, so levels may lie further from one edge or both than is given, and one just inside the true gap may be missed."]}, "run_times": {"this_property": ["Our DFT code, r²SCAN single point (16 atoms, 48 k-points): 9 s on 4 vCPUs (Intel Xeon).", "Our DFT code, HSE06 single point with band energies (16 atoms, 30 k-points, bands at 2 k-points): 37 s on 16 vCPUs (Intel Xeon).", "Our DFT code, r²SCAN single point with band energies (16 atoms, 100 k-points, bands at 4 k-points): 13 s on 4 vCPUs (Intel Xeon).", "Our DFT code, r²SCAN DFPT Γ-point phonons, permittivity and Born charges with their ground state (16 atoms, 48 k-points, further k-points of its own for the field's response): 28 s on 16 vCPUs (AMD EPYC).", "pydefect, finite-size charge corrections, 7 runs: 2 to 3 s each on 4 vCPUs, summing to 17 s.", "Its runs, timed or not, include those on the perfect crystal, and the semilocal search for the defect's structures."]}}